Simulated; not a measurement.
{"formula": "Tl5I4Cl", "space_group": "I4", "property": "Bader charges", "method": {"name": "r²SCAN+rVV10, with Bader's analysis of the density", "program": "our DFT code", "known_error": "In our tests on over 100 crystals, our DFT code's and VASP's mean charges of an element differed by 0.01 e in the median, and by about 0.3 e at most, in perchlorates, where our DFT code's match a calculation with all the electrons."}, "notes": ["A Bader charge is not an oxidation state: in a salt it's usually smaller, and in an alloy it also counts how the atoms share the space.", "Our own script averages the atoms' charges, and gives any maximum of the density on a bond between two like atoms of a non-metal or metalloid to those atoms.", "The values leave out spin–orbit coupling.", "The remaining notes are on the crystal's structure and ground state.", "Without spin–orbit coupling, the gap in r²SCAN+rVV10 of a halide of Tl or Pb is typically about 10% too narrow.", "With spin–orbit coupling a gap in r²SCAN+rVV10 is usually too narrow, so it needn't be nearer the real one than the gap without."], "values": {"mean_charges_e": {"Tl": 0.61, "I": -0.58, "Cl": -0.73}, "mean_basin_volumes_Å3": {"Tl": 33.6, "I": 49.0, "Cl": 33.7}}, "structure": {"cell": {"a": 10.758, "c": 6.87}, "sites": [["Tl", "2a", 0, 0, 0], ["Tl", "8c", 0.0979, 0.2761, 0.5176], ["I", "8c", 0.0868, 0.3077, 1.0219], ["Cl", "2a", 0, 0, 0.4526]], "relaxed_in": "r²SCAN+rVV10", "starting_structure": "a calculated one from the Alexandria database"}, "ground_state": {"method": "r²SCAN+rVV10", "program": "our DFT code", "energy_above_hull_meV_per_atom": 34, "magnetic_order": "none"}, "run_times": {"this_property": ["Our DFT code, r²SCAN+rVV10 single point with Bader charges (10 atoms, 96 k-points): 30 s on 4 vCPUs (AMD EPYC)."]}}